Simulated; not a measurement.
{"material": "amorphous Ge₃₇Ti₃₂Nb₃₁ oxide", "family": "optical oxide films and glasses", "design": {"base": "Ge", "second": "Nb", "second_percent": 31, "third": "Ti", "third_percent": 32, "fourth": null, "fourth_percent": 0}, "nominal_atomic_percent": {"Ge": 11.73, "Nb": 9.83, "O": 68.3, "Ti": 10.14}, "method": "One cell of this glass, which learned potentials quenched from the melt and DFT then relaxed. One cell's values scatter about the glass's. Springs kept the hot anions from pairing. So fast a quench leaves more disorder than a real glass has, and the composition may really crystallise or unmix. VASP then calculated the cells in r²SCAN+rVV10 at one k-point, without spin. A cell counts as relaxed if no force is over 0.15 eV/Å. A learned potential proposes how the ions follow a strain or a field, and directions in which it slides are pinned. That can leave one cell's modulus a fifth too high. The moduli are Voigt's averages, an upper bound. Neighbours are counted within 1.32 times the cation's usual distance to its three nearest anions, and their means are over the cations. The mean bond length averages each kind of bond's median. The formation energy is from the elements' crystals and molecules, whose runs had their own cutoff and k-meshes, with no correction. The electrons' responses are plain r²SCAN's. The spectrum is of independent electrons on a finer mesh, with the empty bands raised by HSE06's shift. Tauc's line is fitted where α is 30,000 to 200,000 per cm, and no gap is given where it ends well below the cells' lowest transitions. The index is at 633 nm, from ε∞ in a finite field, with that spectrum's dispersion.", "check_against_measurements": {"summary": "Against measurements on dense films and bulk glasses of oxides and oxynitrides, this method's mean error, and its root-mean-square error in a change, were: density 1% low and 5% (45 cases); Young's modulus 18% low and 21% (29 cases); index 1% high and 3% (34 cases); dielectric constant κ 3% low and 37% (76 cases); Tauc gap 13% low and 23% (31 cases, and 1 with no value). Over amorphous materials of all sorts, they were 1% high and 2% for 50 bond lengths, and 1% high and 13% for 53 coordination numbers. No formation energy or thermal conductivity was compared.", "properties": {"density": {"bar": "met", "least_change_taken_as_resolved": "12%"}, "Young's modulus": {"bar": "missed, with an error in a change of 21% (23% among films), against a bar of 11% and 64% for predicting no change", "least_change_taken_as_resolved": "26%"}, "refractive index": {"bar": "missed, with an error in a change of 4.1% among films, against a bar of 3.5% and 19% for predicting no change", "least_change_taken_as_resolved": "7%"}, "dielectric constant κ": {"bar": "missed, with an error in a change of 37% (45% among films), against a bar of 15% and 90% for predicting no change", "least_change_taken_as_resolved": "57%"}, "Tauc gap": {"bar": "missed, with an error in a change of 23%, against a bar of 9% and 39% for predicting no change", "least_change_taken_as_resolved": "26%"}, "mean bond length": {"bar": "missed, with an error in a change of 2.7% among films, against a bar of 2% and 22% for predicting no change", "least_change_taken_as_resolved": "4%"}, "mean coordination number": {"bar": "missed, with an error in a change of 13% (15% among films), against a bar of 10% and 69% for predicting no change", "least_change_taken_as_resolved": "17%"}}}, "atoms_in_the_cell": {"Ge": 12, "Nb": 10, "O": 69, "Ti": 10}, "density_g_per_cm3": 4.094, "youngs_modulus_gpa": 69.689, "mean_coordination": 4.969, "mean_bond_length_angstrom": 1.876, "formation_energy_ev_per_atom": -2.563, "static_dielectric_constant": 17.1, "refractive_index": 2.051, "tauc_gap_ev": 4.326, "bulk_modulus_gpa": 28.672, "shear_modulus_gpa": 31.824, "electronic_dielectric_constant": 4.018, "hse06_gap_between_levels_at_gamma_ev": 4.19, "failures": [], "structure_from_the_learned_potential": {"cubic_cell_side_angstrom": 11.213, "positions_angstrom": {"Ge": [[7.873, 0.917, 5.107], [2.994, 9.306, 8.291], [4.154, 2.882, 2.81], [8.879, 3.42, 3.22], [5.998, 1.749, 0.556], [2.835, 1.277, 5.09], [0.302, 6.82, 8.766], [7.496, 10.299, 0.034], [1.996, 5.815, 0.247], [5.858, 8.076, 1.37], [10.324, 9.026, 1.518], [2.857, 1.479, 0.487]], "Nb": [[8.241, 5.911, 9.794], [10.756, 4.217, 6.065], [7.459, 6.071, 6.392], [8.318, 6.136, 1.834], [2.478, 9.258, 0.688], [8.568, 9.509, 6.056], [0.871, 9.634, 4.291], [3.445, 2.712, 7.532], [0.25, 2.194, 9.422], [6.811, 3.228, 8.674]], "O": [[5.404, 6.601, 6.516], [9.937, 6.547, 9.407], [0.719, 5.221, 4.768], [2.138, 2.272, 8.637], [6.663, 5.526, 4.762], [7.194, 2.534, 10.76], [11.103, 3.222, 7.595], [2.606, 7.664, 7.598], [4.226, 4.32, 3.762], [7.847, 1.851, 8.073], [5.648, 2.752, 1.934], [1.032, 5.451, 1.66], [1.361, 1.469, 10.801], [5.102, 2.379, 8.407], [5.299, 6.484, 0.939], [1.843, 10.363, 7.536], [8.997, 0.464, 6.421], [3.622, 4.564, 7.802], [10.924, 0.445, 8.393], [3.958, 1.435, 3.783], [7.789, 6.953, 0.081], [2.696, 7.355, 0.695], [7.564, 4.589, 2.555], [2.145, 9.253, 2.799], [4.446, 1.568, 10.928], [2.765, 2.719, 1.729], [7.49, 6.685, 8.232], [6.269, 4.845, 9.943], [9.738, 5.174, 3.123], [8.408, 7.629, 5.713], [2.388, 2.815, 5.817], [4.461, 6.83, 9.291], [10.111, 3.167, 4.665], [2.386, 8.596, 5.162], [2.831, 11.071, 1.111], [9.645, 1.58, 10.002], [0.399, 8.552, 8.785], [3.329, 4.736, 11.108], [7.746, 10.882, 9.649], [10.061, 7.32, 1.958], [9.181, 5.11, 6.365], [0.587, 9.179, 0.563], [9.03, 9.758, 0.682], [4.685, 9.99, 4.763], [7.169, 7.585, 2.462], [3.794, 0.868, 6.531], [8.585, 4.078, 9.307], [10.908, 9.491, 5.865], [0.454, 6.164, 7.114], [9.31, 9.739, 7.863], [6.282, 0.934, 5.814], [7.804, 2.234, 3.983], [4.567, 9.782, 7.8], [10.96, 3.582, 10.485], [10.729, 9.875, 3.006], [3.102, 5.977, 5.697], [2.876, 9.389, 10.059], [0.487, 7.537, 4.149], [6.781, 4.312, 7.197], [6.87, 9.711, 6.655], [4.46, 9.038, 1.908], [9.364, 2.681, 1.672], [4.515, 7.207, 3.738], [6.295, 9.045, 11.198], [1.568, 0.154, 4.65], [6.779, 0.284, 1.105], [8.975, 4.954, 0.387], [8.218, 10.484, 4.429], [1.361, 5.973, 9.836]], "Ti": [[0.123, 6.044, 3.104], [1.586, 6.882, 5.703], [3.784, 8.851, 3.717], [0.063, 9.967, 7.697], [5.269, 10.694, 6.328], [3.977, 6.361, 7.611], [8.935, 0.428, 8.494], [9.157, 3.123, 11.122], [4.828, 5.684, 10.636], [4.835, 5.76, 4.705]]}}, "structure_relaxed_by_dft": {"cubic_cell_side_angstrom": 11.113, "positions_angstrom": {"Ge": [[7.741, 1.007, 5.115], [2.93, 9.347, 8.244], [3.949, 2.976, 2.668], [8.757, 3.411, 3.182], [5.921, 1.592, 0.615], [2.457, 1.479, 5.125], [0.505, 6.616, 8.667], [7.429, 10.085, 0.032], [2.21, 5.756, 0.263], [5.829, 8.057, 1.618], [10.238, 8.841, 1.41], [2.795, 1.34, 0.393]], "Nb": [[8.322, 5.811, 9.691], [10.869, 3.934, 5.944], [7.582, 5.905, 6.269], [8.157, 6.077, 1.778], [2.521, 9.139, 0.732], [8.367, 9.435, 5.913], [0.758, 9.559, 4.226], [3.334, 2.872, 7.59], [0.172, 2.063, 9.31], [6.722, 3.204, 8.652]], "O": [[5.512, 6.648, 6.39], [10.102, 6.183, 9.352], [0.775, 5.141, 4.61], [2.003, 2.838, 8.761], [6.662, 5.348, 4.692], [7.04, 2.5, 10.728], [10.801, 2.981, 7.571], [2.729, 7.692, 7.568], [4.121, 4.518, 3.449], [7.56, 1.711, 8.046], [5.5, 2.516, 2.028], [1.144, 5.464, 1.613], [1.428, 1.135, 10.435], [4.895, 2.505, 8.546], [5.657, 6.347, 1.182], [1.719, 10.296, 7.427], [8.861, 0.451, 6.391], [3.724, 4.68, 7.512], [10.717, 0.298, 8.388], [3.566, 1.736, 3.836], [7.929, 6.972, 11.105], [3.066, 7.247, 0.658], [7.407, 4.511, 2.448], [2.086, 9.075, 2.8], [4.428, 1.245, 10.842], [2.645, 2.722, 1.481], [7.661, 6.578, 8.086], [6.323, 4.893, 9.888], [9.576, 5.095, 3.1], [8.316, 7.561, 5.553], [1.816, 2.924, 5.927], [4.638, 6.875, 9.239], [10.176, 2.987, 4.547], [2.28, 8.544, 5.146], [2.653, 10.953, 1.268], [9.427, 1.456, 9.936], [0.374, 8.352, 8.645], [3.596, 4.709, 11.076], [7.497, 10.655, 9.52], [9.955, 7.159, 1.896], [9.275, 4.969, 6.158], [0.664, 8.799, 0.551], [9.091, 9.651, 0.428], [4.405, 10.158, 4.742], [7.321, 7.73, 2.514], [3.56, 1.153, 6.494], [8.525, 3.912, 9.229], [10.698, 9.348, 5.765], [0.657, 5.935, 7.033], [9.096, 9.572, 7.735], [6.135, 1.082, 5.816], [7.671, 2.472, 4.193], [4.465, 10.023, 7.847], [10.85, 3.336, 10.542], [10.57, 9.75, 2.886], [3.177, 6.052, 5.491], [2.828, 9.396, 10.01], [0.433, 7.446, 4.056], [6.736, 4.262, 7.15], [6.634, 9.649, 6.442], [4.411, 9.074, 1.973], [9.2, 2.525, 1.72], [4.784, 7.354, 3.733], [6.195, 8.866, 0.092], [1.357, 0.205, 4.628], [6.848, 0.204, 1.154], [8.86, 4.828, 0.383], [8.055, 10.524, 4.331], [1.665, 5.884, 9.718]], "Ti": [[0.1, 5.961, 3.02], [1.576, 6.745, 5.552], [3.702, 8.833, 3.789], [11.069, 9.768, 7.607], [5.11, 10.778, 6.296], [4.153, 6.465, 7.552], [8.727, 0.34, 8.449], [9.007, 2.977, 11.067], [4.999, 5.806, 10.664], [4.888, 5.777, 4.566]]}}, "run_times": ["melt and quench on the learned potential PET-MAD-S 1.6 (with VASP's single points, to correct its pressure), 6 runs (98 to 104 atoms): 8,694 to 11,466 s each on 4 vCPUs (AMD EPYC).", "r²SCAN+rVV10 relaxation in VASP, 6 runs (98 to 104 atoms): 899 to 6,023 s each on 16 vCPUs (AMD EPYC, Intel Xeon).", "r²SCAN response to a field in VASP, 4 runs (101 to 104 atoms): 2,664 to 3,203 s each on 16 vCPUs (AMD EPYC, Intel Xeon).", "r²SCAN+rVV10 force constants in VASP, 4 runs (101 to 104 atoms): 1,159 to 2,126 s each on 16 vCPUs (AMD EPYC, Intel Xeon).", "r²SCAN+rVV10 elastic constants in VASP, 6 runs (98 to 104 atoms): 1,957 to 3,072 s each on 16 vCPUs (AMD EPYC, Intel Xeon).", "HSE06 levels in VASP, 4 runs (101 to 104 atoms): 218 to 380 s each on 16 vCPUs (AMD EPYC).", "r²SCAN optical spectrum in VASP, 4 runs (101 to 104 atoms): 749 to 1,413 s each on 16 vCPUs (AMD EPYC, Intel Xeon).", "r²SCAN response to a field in VASP (again, by damped steps, as the Born charges had missed their sum rule) (101 atoms): 2,934 s on 16 vCPUs (Intel Xeon)."]}